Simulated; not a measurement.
{"formula": "Rb4BaMn3F12", "space_group": "Im-3m", "property": "Bader charges", "method": {"name": "r²SCAN+U (U = 1.7 eV on Mn), with Bader's analysis of the density", "program": "our DFT code", "known_error": "In our tests on over 100 crystals, our DFT code's and VASP's mean charges of an element differed by 0.01 e in the median, and by about 0.3 e at most, in perchlorates, where our DFT code's match a calculation with all the electrons."}, "notes": ["A Bader charge is not an oxidation state: in a salt it's usually smaller, and in an alloy it also counts how the atoms share the space.", "Our own script averages the atoms' charges, and gives any maximum of the density on a bond between two like atoms of a non-metal or metalloid to those atoms.", "The remaining notes are on the crystal's structure and ground state.", "In our tests on five chlorides and bromides, the gap in r²SCAN with a U was up to 1.5 eV too narrow. We have tested no fluoride, whose gap may be several eV too narrow.", "r²SCAN+U can choose the wrong magnetic order, or give one to a crystal that really has none."], "values": {"mean_charges_e": {"Rb": 0.91, "Ba": 1.67, "Mn": 1.64, "F": -0.85}, "mean_basin_volumes_Å3": {"Rb": 26.1, "Ba": 22.1, "Mn": 10.2, "F": 16.2}}, "structure": {"cell": {"a": 8.891}, "sites": [["Rb", "8c", 0.25, 0.25, 0.25], ["Ba", "2a", 0, 0, 0], ["Mn", "6b", 0, 0.5, 0.5], ["F", "12d", 0.25, 0, 0.5], ["F", "12e", 0.2748, 0, 0]], "relaxed_in": "r²SCAN+U (U = 1.7 eV on Mn)", "starting_structure": "a guess, made by putting other elements into a known structure and scaling its cell"}, "ground_state": {"method": "r²SCAN+U", "program": "our DFT code", "energy_above_hull_meV_per_atom": 77, "magnetic_order": "antiferromagnetic"}, "run_times": {"this_property": ["Our DFT code, r²SCAN+U single point with Bader charges (40 atoms, 54 k-points, spin-polarised): 55 s on 16 vCPUs (Intel Xeon)."]}}